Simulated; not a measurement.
{"formula": "C7H7MnN7O", "space_group": "Cc", "property": "band gap", "method": {"name": "HSE06, without phonons or spin–orbit coupling", "program": "dft", "known_error": "In our tests on eight chalcogenides of divalent manganese, HSE06 missed the measured gap by 0.3 eV on average, and was about 1 eV too narrow in the one oxide."}, "notes": ["HSE06's band edges were sought on its k-mesh, at points where the ground state's bands lie at or near their edges, and where its own levels pointed to a narrower gap. So a place that symmetry doesn't fix is usually taken from those bands, and is only rough.", "Coordinates of k are in the reciprocal axes of the conventional cell.", "The remaining notes are on the crystal's structure and ground state.", "r²SCAN makes azides too stable beside N₂. So an azide can seem stable though the real one would release energy by giving off N₂.", "r²SCAN+rVV10 can choose the wrong magnetic order, or give one to a crystal that really has none."], "structure": {"cell": {"a": 11.218, "b": 11.21, "c": 8.487, "beta": 115.63}, "sites": [["Mn", "4a", 0.0006, 0.173, 0.002], ["C", "4a", 0.0941, 0.3964, 0.5924], ["C", "4a", 0.1395, 0.4866, 0.521], ["C", "4a", 0.1601, 0.2878, 0.6313], ["C", "4a", 0.2498, 0.4656, 0.4904], ["C", "4a", 0.2698, 0.2742, 0.597], ["C", "4a", 0.3127, 0.0624, 0.7222], ["C", "4a", 0.35, 0.1632, 0.6388], ["O", "4a", 0.4473, 0.1585, 0.6073], ["N", "4a", 0.0471, 0.0594, 0.3421], ["N", "4a", 0.1018, 0.1153, 0.2762], ["N", "4a", 0.1893, 0.2243, 0.0212], ["N", "4a", 0.2949, 0.2356, 0.1372], ["N", "4a", 0.3133, 0.3617, 0.5265], ["N", "4a", 0.4026, 0.2456, 0.2479], ["N", "4a", 0.4929, 0.5062, 0.4112], ["H", "4a", 0.0097, 0.4102, 0.6204], ["H", "4a", 0.0921, 0.4271, 0.9907], ["H", "4a", 0.1269, 0.2164, 0.6884], ["H", "4a", 0.2143, 0.0285, 0.637], ["H", "4a", 0.2899, 0.466, 0.9366], ["H", "4a", 0.3055, 0.0927, 0.8403], ["H", "4a", 0.3843, -0.0096, 0.7548]], "relaxed_in": "r²SCAN+rVV10", "starting_structure": "a measured one from the Crystallography Open Database"}, "values": {"band_gap_eV": 2.44, "gap_type": "indirect", "valence_top_at": "zone-boundary point k = (0, 1, 0)", "conduction_bottom_at": "Γ", "least_direct_gap_eV": 2.51, "least_direct_gap_at": "near k = (0, 0.67, 0)"}, "ground_state": {"method": "r²SCAN+rVV10", "program": "dft", "energy_above_hull_meV_per_atom": 319, "band_gap_eV": 1.12, "magnetic_order": "antiferromagnetic"}, "run_times": {"this_property": ["HSE06 single point with band energies (46 atoms, 18 k-points, bands at 4 k-points, spin-polarised): 2.2 min on 16 vCPUs (AMD EPYC)."]}}